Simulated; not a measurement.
{"formula": "CoZr2S4", "space_group": "Cm", "property": "orbital make-up of the electronic states", "method": {"name": "r²SCAN, with Löwdin's projections of the states", "program": "our DFT code", "known_error": "In our tests on 61 crystals, our DFT code and VASP agreed within 0.05 eV on a centre and 1 point on a share nine times in ten, but another choice of orbitals often changes a share by 10 to 60% of itself, and typically moves a centre by 0.1 eV, or by 0.3 for an early metal's d and 0.7 for a metal's p."}, "notes": ["Our DFT code projects the states on free atoms' orbitals, made orthogonal by Löwdin's method, and our own script averages over energy, so counts and shares are approximate.", "A shell's centre is the mean energy of the middle 80% of its filled states, over all its element's atoms, and its marks are the means around their 10% and 90% points. Its count includes its share of the bonds, so a formally empty shell has one too.", "Energies are from the valence-band top, and states are counted down to −12 eV, or −17 for Zr 4d and S 3p. A shell may have gaps between its marks, so its centre is a mean and needn't be a level. Weight in a distant band can pull a mark far out, and the centre too.", "The shares of the highest filled and the lowest empty state are means over any states that are degenerate with them. Those within 0.3 eV can differ, since a flatter band nearby can outweigh that state.", "The rest of the states lies in shells that aren't named, such as most elements' outer s, or in no orbital, as between the atoms. Most metals' empty p shells aren't projected on, so their neighbours' counts and shares take in part of that weight.", "The remaining notes are on the crystal's structure and ground state.", "r²SCAN's large moments can open a gap in a chalcogenide or pnictide of Fe, Co or Ni that is really a metal, as FeSe is, though a real gap may also be over twice as wide.", "r²SCAN can choose the wrong magnetic order, or give one to a crystal that really has none.", "r²SCAN puts the magnetic metals Cr, Fe and Co too low in energy beside many of their compounds, so this crystal's energy above the hull may be too high."], "caution": "The crystal's structure or ground state is in some doubt; see the notes after the results.", "values": {"filled_shells": {"Co 3d": {"electrons_per_atom": 7.8, "centre_eV": -2.09, "lower_mark_eV": -5.0, "upper_mark_eV": -0.5}, "Zr 4d": {"electrons_per_atom": 2.8, "centre_eV": null, "lower_mark_eV": null, "upper_mark_eV": -1.0}, "S 3p": {"electrons_per_atom": 4.6, "centre_eV": -4.15, "lower_mark_eV": -6.0, "upper_mark_eV": -2.0}}, "shares_within_0.3_eV_of_the_valence_band_top_percent": {"Co 3d": 61, "Zr 4d": 20, "S 3p": 13, "the rest": 6}, "shares_within_0.3_eV_of_the_conduction_band_bottom_percent": {"Zr 4d": 43, "Co 3d": 39, "S 3p": 12, "the rest": 6}, "shares_of_the_highest_filled_state_percent": {"Co 3d": 54, "Zr 4d": 24, "S 3p": 17, "the rest": 5}, "shares_of_the_lowest_empty_state_percent": {"Zr 4d": 58, "Co 3d": 19, "S 3p": 18, "the rest": 6}, "other_spins_edge_below_the_valence_band_top_eV": 0.2, "other_spins_edge_above_the_conduction_band_bottom_eV": 0.13, "top_and_bottom_have_opposite_spins": true}, "structure": {"cell": {"a": 13.263, "b": 3.669, "c": 6.32, "beta": 117.77}, "sites": [["Co", "2a", 0, 0, 0], ["Zr", "2a", 0.1778, 0, 0.4995], ["Zr", "2a", 0.6751, 0, 0.0109], ["S", "2a", 0.0517, 0, 0.7096], ["S", "2a", 0.3036, 0, 0.2956], ["S", "2a", 0.5441, 0, 0.2108], ["S", "2a", 0.8033, 0, 0.7916]], "relaxed_in": "r²SCAN", "starting_structure": "a calculated one from the Materials Project"}, "ground_state": {"method": "r²SCAN", "program": "our DFT code", "energy_above_hull_meV_per_atom": 43, "magnetic_order": "ferromagnetic", "kind_of_order_is_decided_in_this_method": false}, "notes_on_the_results": {"notes": ["Part of Zr 4d lies far down, among the s bands, which pull its lower mark down to −10.4 eV, and can pull its centre too, which comes out at −4.00 eV, so neither is given as a value.", "The remaining notes are on the crystal's structure and ground state.", "The magnetic order is undecided, since an order that lay near or below parallel spins in rougher runs has no final run on this structure.", "A distortion to a lower symmetry strains the crystal by up to 0.3% and shifts atoms by up to 0.07 Å, which is averaged out in the structure that is given."]}, "run_times": {"this_property": ["Our DFT code, r²SCAN single point with density of states (28 atoms, 90 k-points, 360-point k-mesh for the density of states, spin-polarised): 21 min on 16 vCPUs (AMD EPYC)."]}}